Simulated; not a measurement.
{"material": "amorphous SiO₂/largely crystalline HfO₂ with an oxide layer of 50% Ag and 50% Sn", "family": "dipole layers between amorphous silica and largely crystalline hafnia", "design": {"dopant": "Ag", "codopant": "Sn", "share": 50}, "added_cations_1e14_per_cm2": {"Ag": 3.63, "Sn": 3.63}, "method": "Learned potentials made this structure. NEP89 quenched the two films, and PET-MAD relaxed them, and then, with every mass set to 25 u, melted the middle of the stack at 5000 K, held it at 3200 K for 4.5 ps, cooled it to 1400 K in 9 ps and then to 100 K, and relaxed it. r²SCAN at 500 eV (PAW, Γ point, dipole correction) then relaxed it for up to 12 steps, towards 0.12 eV/Å. Atoms tagged 0 stayed where the potentials put them, and those tagged 2 moved as one body. The undoped stacks' and crystalline oxides' values were calculated beforehand in the DFT code, with the same PAW files. A threshold shift is the vacuum step of a blank, which is the same stack with a layer of HfO₂, less this stack's.", "check_against_measurements": "This method missed its check: for six elements, differences between mean shifts were 0.32 V off, where 0.25 was allowed and predicting no change gives 0.44. That supports a large change's direction, and not its size. The other quantities are unchecked. No measured shift was compared for Ag. No measured shift was compared for Sn.", "limits": "There is no silicon channel, gate metal or fixed charge, and the layer was put at the interface by hand. The potentials have no explicit long-range electrostatics. PET-MAD's energies favour large dipoles more than r²SCAN's do, so it probably exaggerates differences between layers. The slab's free faces can set its gap. The melt's height is fixed by an assumed volume for each oxide, which the added thickness mostly repeats.", "note": "This is one small glass. Its step scatters from glass to glass by 0.6 to 1.2 V, depending on the layer, so only the mean of many is a prediction. A state's shares are as the DFT code divides it among the atoms, and another division would give other shares.", "zero_of_the_shifts": "The blank only adds HfO₂ to HfO₂, which should shift nothing, yet its vacuum step lies 0.26 ± 0.05 V from that of the stack with no layer, for an unknown cause. So the zero of these shifts is unsure by about that much, and those from the blank were mostly more negative than the measured ones.", "threshold_shift_of_all_cells_V": {"mean": -0.548, "standard_error": 0.089, "cells": 108, "mean_from_the_stack_with_no_layer": -0.274}, "r2SCAN": {"vacuum_step_hafnia_less_silica_eV": -1.355, "slab_gap_eV": 2.204, "highest_filled_state_shares": {"Si": 0.0, "O": 0.36, "Hf": 0.01, "Ag": 0.61, "Sn": 0.01}, "lowest_empty_state_shares": {"Si": 0.02, "O": 0.57, "Hf": 0.05, "Ag": 0.12, "Sn": 0.24}, "threshold_shift_V": -0.272, "largest_force_left_eV_per_angstrom": 0.149, "dopants": {"Ag": {"effective_coordination_number": 2.21, "oxygen_bond_angstrom": 2.192, "share_of_its_oxygens_on_Si": 0.33, "share_of_its_oxygens_on_Hf": 0.5}, "Sn": {"effective_coordination_number": 4.58, "oxygen_bond_angstrom": 2.003, "share_of_its_oxygens_on_Si": 0.24, "share_of_its_oxygens_on_Hf": 0.71}}, "Si_O_Si_bridges": 45, "oxygens_on_one_Si": 6, "O_O_bonds": 0}, "structure_from_the_learned_potentials": {"cell_angstrom": [10.5, 10.5, 29.0], "elements": "Si Si O O Si O O Si O Si Si Si O O O O Si Si O O O O Si O O O O O Si O Si O O O O O Si O Si O Si O O O O O O O O O Si O Si Si Si Si O Si O O O O O Si Si O O O O O O Si O O O O O O Hf O O O O O Hf O O Hf O Hf O O Hf O O O Hf Hf O Hf Hf O O Hf O O O O Hf Hf O Hf Hf Hf O O O O Hf O O O O O O O Hf O Hf Hf O O Hf O O O O Hf Hf Hf O Hf O O Ag Sn Sn O O O Ag Sn O O O O Sn Ag O O O Ag", "tags": "100111101110010111010010101001011010100111000111111010001110000100111010112212212112222221111121121222211212222121211112221111112122212121211122111111111111111111", "positions_angstrom": [[7.211, 4.286, 13.15], [10.06, 7.42, 6.358], [2.42, 7.739, 7.496], [3.645, 8.101, 9.819], [9.659, 8.724, 13.886], [0.768, 3.411, 9.601], [6.328, 5.664, 10.139], [6.4, 3.985, 6.904], [5.936, 10.359, 13.439], [2.414, 1.179, 12.177], [8.196, 2.295, 11.43], [7.18, 6.887, 6.052], [9.618, 8.591, 7.41], [4.074, 8.891, 12.339], [2.889, 2.609, 8.421], [0.559, 9.259, 9.814], [0.597, 3.305, 11.21], [7.52, 4.681, 9.627], [6.654, 5.325, 5.962], [0.286, 4.801, 11.766], [2.307, 5.9, 5.701], [6.117, 7.909, 5.321], [5.083, 5.174, 11.079], [0.992, 3.598, 6.895], [4.204, 4.219, 10.08], [8.722, 7.001, 5.492], [9.845, 7.223, 11.15], [6.251, 1.048, 8.468], [8.091, 9.01, 7.775], [7.419, 3.3, 10.441], [3.432, 8.661, 8.347], [1.943, 0.596, 10.727], [1.895, 0.336, 13.457], [0.709, 1.144, 8.342], [0.826, 4.66, 16.19], [4.889, 4.062, 7.474], [9.482, 5.686, 11.368], [2.571, 5.163, 8.175], [4.986, 8.916, 5.946], [1.824, 7.8, 11.666], [1.481, 0.026, 9.289], [10.237, 9.28, 12.459], [0.806, 8.001, 5.454], [0.138, 6.085, 7.119], [6.625, 2.439, 6.323], [10.364, 7.301, 14.278], [7.765, 0.867, 10.88], [10.018, 9.887, 14.972], [9.803, 2.358, 11.445], [8.971, 5.29, 9.886], [3.413, 7.773, 11.377], [2.778, 10.134, 8.339], [0.395, 8.437, 11.228], [1.266, 2.675, 8.23], [3.678, 4.028, 8.541], [6.469, 0.862, 6.844], [4.12, 6.348, 11.626], [4.948, 10.261, 12.19], [7.26, 4.518, 14.74], [7.447, 4.266, 8.104], [7.717, 10.283, 6.788], [4.834, 8.659, 7.552], [3.55, 8.438, 5.26], [6.795, 0.18, 9.784], [1.484, 5.181, 6.949], [7.299, 7.582, 7.538], [1.829, 2.71, 12.101], [7.733, 9.462, 9.264], [8.044, 8.623, 14.03], [5.354, 0.035, 5.919], [4.791, 0.302, 17.536], [2.321, 7.546, 5.882], [1.975, 1.014, 16.423], [7.122, 0.934, 16.171], [3.674, 4.52, 23.689], [6.12, 8.015, 23.737], [4.258, 2.329, 14.786], [6.439, 6.263, 21.925], [7.556, 1.015, 22.205], [1.702, 8.368, 16.206], [3.718, 6.26, 21.729], [10.334, 0.993, 19.962], [2.55, 7.846, 20.075], [8.973, 9.762, 21.728], [7.557, 4.514, 22.211], [8.927, 8.015, 23.686], [3.673, 1.016, 23.68], [2.308, 8.012, 22.207], [6.115, 1.01, 23.73], [1.215, 4.552, 18.218], [5.334, 2.912, 17.876], [0.168, 2.712, 18.121], [9.131, 9.794, 19.598], [5.356, 6.099, 17.949], [8.921, 1.017, 23.681], [2.853, 6.208, 14.496], [1.297, 8.109, 18.441], [10.221, 6.262, 23.314], [10.323, 8.078, 19.882], [2.308, 4.514, 22.211], [4.973, 9.761, 23.308], [6.438, 2.765, 21.923], [1.193, 9.763, 21.927], [1.254, 6.488, 15.475], [0.026, 9.834, 18.052], [6.118, 4.51, 23.74], [0.104, 6.431, 17.971], [8.967, 2.768, 21.729], [4.97, 6.261, 23.316], [2.305, 1.015, 22.209], [3.718, 2.771, 21.73], [9.249, 6.31, 19.6], [7.559, 8.012, 22.21], [4.023, 2.844, 19.68], [1.189, 6.262, 21.92], [7.857, 1.081, 19.972], [2.575, 6.279, 17.937], [7.55, 9.721, 18.24], [9.246, 2.779, 19.627], [8.925, 4.52, 23.686], [3.721, 9.76, 21.724], [1.188, 2.763, 21.919], [2.605, 1.139, 20.082], [5.211, 1.134, 19.843], [2.578, 4.543, 19.969], [10.358, 4.579, 19.748], [1.25, 0.992, 18.494], [5.028, 8.211, 19.341], [10.22, 9.762, 23.316], [3.874, 6.26, 19.518], [0.87, 8.011, 23.736], [0.864, 1.015, 23.738], [4.97, 2.763, 23.315], [5.118, 4.544, 19.924], [0.868, 4.511, 23.737], [7.863, 4.541, 20.104], [3.677, 8.014, 23.679], [4.043, 9.987, 19.587], [10.219, 2.764, 23.313], [6.654, 7.851, 18.208], [7.856, 2.932, 18.092], [6.667, 1.148, 18.161], [6.444, 9.762, 21.917], [8.967, 6.265, 21.728], [7.391, 6.611, 15.11], [6.588, 4.524, 18.479], [3.904, 1.865, 16.585], [8.29, 5.342, 12.434], [4.021, 1.092, 12.167], [7.677, 2.734, 12.9], [9.234, 4.282, 15.668], [6.869, 9.884, 15.075], [7.875, 6.158, 18.041], [6.285, 8.336, 16.219], [7.792, 7.916, 20.019], [2.746, 2.787, 18.04], [1.427, 10.115, 15.22], [4.566, 6.638, 15.798], [2.511, 9.784, 18.388], [5.578, 10.145, 10.689], [5.738, 4.524, 12.438], [3.586, 4.251, 14.501]]}, "structure_after_r2SCAN": {"cell_angstrom": [10.5, 10.5, 29.0], "elements": "Si Si O O Si O O Si O Si Si Si O O O O Si Si O O O O Si O O O O O Si O Si O O O O O Si O Si O Si O O O O O O O O O Si O Si Si Si Si O Si O O O O O Si Si O O O O O O Si O O O O O O Hf O O O O O Hf O O Hf O Hf O O Hf O O O Hf Hf O Hf Hf O O Hf O O O O Hf Hf O Hf Hf Hf O O O O Hf O O O O O O O Hf O Hf Hf O O Hf O O O O Hf Hf Hf O Hf O O Ag Sn Sn O O O Ag Sn O O O O Sn Ag O O O Ag", "tags": "100111101110010111010010101001011010100111000111111010001110000100111010112212212112222221111121121222211212222121211112221111112122212121211122111111111111111111", "positions_angstrom": [[7.184, 4.502, 13.126], [10.06, 7.42, 6.358], [2.42, 7.739, 7.496], [3.645, 8.134, 9.823], [9.621, 9.325, 13.629], [0.666, 3.47, 9.51], [6.242, 5.796, 10.023], [6.4, 3.985, 6.904], [5.724, 10.755, 13.377], [2.402, 1.403, 12.001], [8.169, 2.479, 11.452], [7.18, 6.887, 6.052], [9.618, 8.591, 7.41], [4.044, 9.062, 12.28], [2.889, 2.609, 8.421], [0.585, 9.236, 9.678], [0.545, 3.483, 11.118], [7.489, 4.849, 9.576], [6.654, 5.325, 5.962], [0.271, 5.009, 11.589], [2.307, 5.9, 5.701], [6.117, 7.909, 5.321], [5.044, 5.291, 11.018], [0.992, 3.598, 6.895], [4.184, 4.272, 10.075], [8.722, 7.001, 5.492], [9.767, 7.445, 11.254], [6.251, 1.048, 8.468], [8.091, 9.01, 7.775], [7.452, 3.519, 10.472], [3.432, 8.661, 8.347], [1.82, 0.66, 10.684], [1.992, 0.668, 13.371], [0.709, 1.144, 8.342], [0.886, 5.482, 15.884], [4.889, 4.062, 7.474], [9.442, 5.887, 11.282], [2.571, 5.163, 8.175], [4.986, 8.916, 5.946], [1.784, 7.925, 11.644], [1.476, 0.034, 9.246], [10.289, 9.689, 12.197], [0.806, 8.001, 5.454], [0.138, 6.085, 7.119], [6.625, 2.439, 6.323], [10.324, 8.001, 14.228], [7.751, 1.05, 10.864], [9.792, 10.66, 14.587], [9.775, 2.554, 11.502], [8.895, 5.584, 9.789], [3.378, 7.885, 11.39], [2.778, 10.134, 8.339], [0.39, 8.592, 11.159], [1.266, 2.675, 8.23], [3.678, 4.028, 8.541], [6.469, 0.862, 6.844], [4.074, 6.441, 11.625], [4.888, 10.444, 12.062], [7.214, 4.99, 14.657], [7.447, 4.266, 8.104], [7.717, 10.283, 6.788], [4.834, 8.659, 7.552], [3.55, 8.438, 5.26], [6.853, 0.239, 9.784], [1.484, 5.181, 6.949], [7.299, 7.582, 7.538], [1.844, 2.929, 11.904], [7.807, 9.528, 9.268], [7.999, 9.223, 13.677], [5.354, 0.035, 5.919], [4.73, 1.284, 17.138], [2.321, 7.546, 5.882], [1.816, 2.029, 16.037], [7.174, 1.797, 15.756], [3.654, 5.527, 23.267], [6.099, 9.022, 23.315], [4.204, 3.211, 14.365], [6.419, 7.27, 21.502], [7.536, 2.022, 21.782], [1.622, 9.283, 15.963], [3.698, 7.266, 21.306], [10.295, 1.962, 19.567], [2.526, 8.816, 19.658], [8.953, 10.769, 21.306], [7.536, 5.521, 21.788], [8.907, 9.022, 23.263], [3.653, 2.022, 23.258], [2.287, 9.019, 21.784], [6.094, 2.017, 23.307], [1.196, 5.486, 17.914], [5.295, 3.877, 17.432], [0.113, 3.698, 17.76], [9.087, 10.789, 19.168], [5.334, 7.088, 17.584], [8.9, 2.024, 23.259], [2.922, 7.162, 14.254], [1.265, 9.086, 18.079], [10.201, 7.269, 22.892], [10.27, 9.088, 19.454], [2.288, 5.521, 21.789], [4.952, 10.767, 22.886], [6.418, 3.772, 21.5], [1.173, 10.77, 21.504], [1.364, 7.329, 15.335], [-0.022, 10.854, 17.575], [6.098, 5.517, 23.318], [0.107, 7.361, 17.606], [8.946, 3.775, 21.306], [4.95, 7.268, 22.894], [2.284, 2.022, 21.787], [3.697, 3.778, 21.308], [9.216, 7.279, 19.186], [7.539, 9.019, 21.788], [4.027, 3.81, 19.264], [1.168, 7.269, 21.497], [7.821, 2.081, 19.531], [2.547, 7.234, 17.489], [7.493, 10.691, 17.852], [9.181, 3.764, 19.223], [8.905, 5.527, 23.264], [3.7, 10.767, 21.302], [1.167, 3.77, 21.497], [2.597, 2.144, 19.681], [5.206, 2.115, 19.429], [2.561, 5.531, 19.563], [10.311, 5.551, 19.404], [1.214, 2.0, 18.13], [4.976, 9.193, 18.95], [10.2, 10.769, 22.893], [3.858, 7.241, 19.082], [0.849, 9.017, 23.314], [0.843, 2.022, 23.316], [4.949, 3.77, 22.893], [5.094, 5.512, 19.502], [0.848, 5.518, 23.314], [7.814, 5.528, 19.669], [3.656, 9.02, 23.256], [4.021, 10.98, 19.169], [10.198, 3.77, 22.891], [6.614, 8.798, 17.85], [7.814, 3.91, 17.659], [6.636, 2.126, 17.7], [6.423, 10.768, 21.494], [8.946, 7.272, 21.306], [7.381, 7.181, 14.578], [6.544, 5.5, 18.022], [3.808, 2.8, 16.157], [8.292, 5.484, 12.355], [3.992, 1.271, 11.829], [7.638, 2.922, 12.932], [9.285, 5.007, 15.461], [7.058, 10.668, 14.755], [7.859, 7.127, 17.621], [6.329, 9.197, 15.875], [7.77, 8.895, 19.611], [2.709, 3.742, 17.649], [1.15, 10.984, 15.105], [4.674, 8.07, 15.021], [2.454, 10.785, 18.012], [5.653, 10.157, 10.665], [5.75, 4.693, 12.355], [3.681, 5.212, 14.237]]}, "run_times": ["melt and quench of 2 cells with the learned potential PET-MAD, 64 runs (162 atoms): 2,588 to 4,811 s each on 4 vCPUs (AMD EPYC, Intel Xeon).", "r²SCAN relaxation, 127 runs (162 atoms): 123 to 1,212 s each on 16 vCPUs (AMD EPYC, Intel Xeon).", "HSE06 single point, 3 runs (162 atoms): 427 to 565 s each on 16 vCPUs (AMD EPYC)."]}